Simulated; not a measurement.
{"formula": "RbBr2F", "space_group": "P4/mmm", "property": "spin–orbit splittings at the band edges", "method": {"name": "r²SCAN with spin–orbit coupling", "program": "dft", "known_error": "In our tests on 11 semiconductors with no atom heavier than tellurium, r²SCAN's split-off energies were typically 5% under the measured ones (in Carrier and Wei, arXiv:cond-mat/0403409), while its gaps are usually too narrow, and its spin splittings have had only one test against measurement (Sakano et al., arXiv:1205.3005)."}, "notes": ["The bands, and so the gap, were made self-consistent with spin–orbit coupling, with no atom moved.", "The crystal has an inversion, which with time reversal keeps every level twofold, so no band's spins are split.", "The remaining notes are on the crystal's structure and ground state.", "The gap of a halide in r²SCAN+rVV10 is typically 25 to 35% too narrow, by our tests."], "structure": {"cell": {"a": 3.97, "c": 7.303}, "sites": [["Rb", "1a", 0, 0, 0], ["Br", "2h", 0.5, 0.5, 0.3385], ["F", "1c", 0.5, 0.5, 0]], "relaxed_in": "r²SCAN+rVV10", "starting_structure": "a calculated one, made by putting other elements into a structure from the Materials Project or the Crystallography Open Database and relaxing it with the learned potential PET-OMat"}, "values": {"r²SCAN_gap_without_the_coupling_eV": 1.81, "r²SCAN_gap_with_the_coupling_eV": 1.76, "valence_top_at": "Z", "conduction_bottom_at": "Z", "valence_spin_splitting_meV": 0, "valence_spin_splitting_coefficient_α_eV_Å": 0, "conduction_spin_splitting_meV": 0, "conduction_spin_splitting_coefficient_α_eV_Å": 0}, "ground_state": {"method": "r²SCAN+rVV10", "program": "dft", "energy_above_hull_meV_per_atom": 5, "magnetic_order": "none"}, "notes_on_the_results": {"notes": ["Without the coupling, neither edge is a threefold level that lies clear of the other bands, so no split-off energy is given."]}, "run_times": {"this_property": ["r²SCAN single point, 2 runs (4 atoms): 2 s (72 k-points) and 4 s (384 k-points) on 4 vCPUs (AMD EPYC).", "r²SCAN single point with band energies, 3 runs (4 atoms, 72 k-points): from 3 s (bands at 18 k-points) to 5 s (bands at 72 k-points) on 4 vCPUs (AMD EPYC), summing to 12 s.", "r²SCAN+SOC single point with band energies (4 atoms, 72 k-points, with a search for the band edges over many further k-points): 7 s on 16 vCPUs (Intel Xeon).", "Together these used 3.1 vCPU-minutes."]}}